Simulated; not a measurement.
{"formula": "SrAl2Sb2O7", "space_group": "R32", "property": "point defect", "of": {"defect": "F on O's site", "site": ["O", "3b", 0, 0, 0.5]}, "method": {"name": "r²SCAN supercell at one k-point, searched from several starting structures in PBEsol, corrected for its size, and set against HSE06's band edges", "program": "VASP 6.6.1, with our DFT code for the band edges and the permittivity, and pydefect 0.10.1 for the correction"}, "notes": ["Charges from +1 to −1 were calculated, in a supercell of 48 atoms whose images lie 9.9 Å apart. There, at one mean-value k-point, away from Γ, VASP relaxed nine defect structures with PBEsol, and then, with r²SCAN, the best at each charge that the defect held. A relaxation stops, often at its first step in the second functional, once it is predicted to gain under 4 meV more in the first or 8 meV in the second, and that gain is counted. One that runs out of steps may have up to 50 meV left. The size correction (after Kumagai and Oba) uses a static permittivity of 6.0 to 8.8 by axis. Of two sites it is on the one that is lowest at a charge of +1, by 0.06 eV in PBEsol. Its other charges were started only there, and on another site its levels may differ.", "The remaining notes are on the crystal's structure and ground state.", "The gap in r²SCAN is typically 20 to 30% too narrow, by our tests."], "caution": "Some of these results are doubtful; see the notes after them.", "structure": {"cell": {"a": 5.36, "c": 23.355}, "sites": [["Sr", "3a", 0, 0, 0], ["Al", "6c", 0, 0, 0.4263], ["Sb", "6c", 0, 0, 0.2214], ["O", "3b", 0, 0, 0.5], ["O", "18f", -0.0002, 0.613, 0.0672]], "relaxed_in": "r²SCAN", "starting_structure": "a calculated one, made by putting other elements into a structure from the Materials Project or the Crystallography Open Database and relaxing it with the learned potential PET-OMat"}, "values": {"host_band_gap_eV": 4.38, "stable_charges": [1, 0], "further_charges_may_be_stable": true, "transition_levels": [{"charges": "+1/0", "above_valence_band_eV": null, "below_conduction_band_eV": null}], "formation_energy_with_fermi_level_at_valence_band_top_eV": {"+1": -1.1, "0": null}, "formation_energy_with_fermi_level_in_mid_gap_eV": 1.09, "growth_for_these_energies": {"favours_the_defect": "most", "chemical_potentials_from_elements_at_0_K_eV": {"F": -4.1, "O": -2.4}, "in_equilibrium_with": ["the phases into which the crystal would decompose, in its place", "elemental Sb", "solid AlSbO₃ from Alexandria", "solid SrAl₁₂O₁₉ from the Materials Project", "solid SrSb₂O₄ (structure by analogy)", "solid SrF₂ from the Materials Project"]}, "unpaired_electrons": {"+1": 0, "0": 1}}, "ground_state": {"method": "r²SCAN", "program": "our DFT code", "energy_above_hull_meV_per_atom": 25, "magnetic_order": "none"}, "notes_on_the_results": {"notes": ["Aligned by the mean electrostatic potential, HSE06's valence-band top lies 0.45 eV below r²SCAN's, and its conduction-band bottom 0.22 eV above r²SCAN's, whose gap is 3.71 eV with the supercell's settings. These values leave out spin–orbit coupling, which hardly changes the ground state's gap. Unless it is said below, a deep level stays put while those edges move, so its depth changes by that edge's shift.", "It isn't known whether the defect can turn negative.", "At a charge of +1, it has 2 Al at 1.82 Å, where O had 2 Al at 1.72 Å. At a charge of 0 the defect has the localised electron. It is shared by two Sb, which close from 4.02 to 3.70 Å and hold 24% and 18% of its orbital.", "These energies put the crystal 25 meV per atom above its competing phases of other formulas, which is within the functional's error, so it is taken as level with them, which narrows the chemical potentials' range or fixes them.", "The following capture's numbers are only for information, and aren't settled, since the energy of one of its two charges isn't. At a charge of 0 the defect can capture a hole from the valence-band top, which frees 3.44 eV. The atoms then move, by 3.6 amu^½ Å in mass-weighted distance, and give 0.77 eV to phonons, so the emission peaks at 2.67 eV. Of that relaxation, 0.31 eV is the correction for the cell's size, mostly for the ions' polarisation beyond it. The motion and its forces are only those within the cell. By the forces that set off that motion, the phonons' mean energy is 55 meV, and so the Huang–Rhys factor is 14. That makes the band 0.48 eV wide at half its height in the cold, and 0.55 eV at 300 K. The two states' parabolas cross 2.3 eV up, which is the classical barrier to capture without light. Any error in HSE06's gap passes into these energies.", "These further numbers aren't settled. A state at a charge of −1 isn't counted, since this method can't put a further, loosely held electron on the same footing as the trapped first one. If it is counted, then by r²SCAN's own states, at +1, 0 and −1, without the trapped one, (+1/−1) lies 0.45 eV below the conduction-band bottom.", "At a charge of 0 the electron is loosely trapped. In our tests such ones came out up to 1.1 eV deeper than in HSE06, so that charge's energy and levels aren't settled.", "These numbers aren't settled, and are only for information. With the Fermi level at the valence-band top, the formation energy came out at 2.34 eV at a charge of 0. A localised carrier's energy is from an orbital of the distorted cell without it, and moves with its band edge from r²SCAN to HSE06. Counted from the valence-band top, the runs put the level (+1/0) at 3.44 eV.", "F₂ and O₂ are taken as no richer than at 1000 K and 1 bar, and all else is at 0 K. With the Fermi level less than 1.10 eV above the valence-band top its energy is below zero, so it would form until it had pushed the Fermi level back.", "Only the nearest neighbours are listed, so longer bonds may be left out. HSE06 often makes so wide a gap too narrow, by a few tenths of an eV or, in the widest, by over 2 eV, so levels may lie further from one edge or both than is given, and one just inside the true gap may be missed. The edges' error also passes into the formation energies of charged states, and of those with a shallow or localised carrier."], "on_the_method": {"known_error": "Twenty donors' levels were 0.15 eV from measured ones on average, but the seven deeper than 0.1 eV were 0.4 off and the worst 1.4; formation energies were 0.5 eV off for Schottky and Frenkel pairs, nearly all in halides, and a like calculation of neutral oxygen vacancies was 0.8 eV off."}}, "run_times": {"this_property": ["Our DFT code, r²SCAN single point (12 atoms, 49 k-points): 4 s on 4 vCPUs (AMD EPYC).", "Our DFT code, HSE06 single point (12 atoms, 36 k-points): 21 s on 16 vCPUs (AMD EPYC).", "Our DFT code, r²SCAN single point with band energies (12 atoms, 108 k-points, bands at 4 k-points): 11 s on 4 vCPUs (AMD EPYC).", "Our DFT code, r²SCAN DFPT Γ-point phonons, permittivity and Born charges with their ground state (12 atoms, 49 k-points, further k-points of its own for the field's response): 29 s on 16 vCPUs (AMD EPYC).", "pydefect, finite-size charge corrections, 16 runs: 2 to 3 s each on 4 vCPUs (Intel Xeon), summing to 33 s.", "Its runs, timed or not, include those on the perfect crystal, and any on an element, but not those behind its hull of competing phases."]}}